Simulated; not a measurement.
{"formula": "Y(CN2)F", "space_group": "P2_1/m", "property": "self-trapping of a carrier as a small polaron", "of": {"carrier": "electron"}, "method": {"name": "r²SCAN supercell at one k-point, searched from several distortions in PBEsol, with the carrier's self-interaction avoided by taking its energy from an orbital of the distorted, neutral cell and its forces from a run with a twentieth of it", "program": "VASP 6.6.1, with our DFT code for the permittivities", "known_error": "In 34 cases in oxides and halides, of which only three were free holes, it agreed with measurement on whether a carrier traps itself."}, "notes": ["A starting distortion around a single atom was calculated for Y, and for no other element.", "Only a few of the crystal's bonds and sites were distorted, so a trap elsewhere isn't ruled out.", "The remaining notes are on the crystal's structure and ground state.", "The gap in r²SCAN is typically 20 to 30% too narrow, by our tests."], "values": {"trapping_energy_eV": 0.0}, "structure": {"cell": {"a": 5.421, "b": 3.504, "c": 6.452, "beta": 97.38}, "sites": [["Y", "2e", 0.1443, 0.25, 0.2687], ["C", "2e", 0.3517, 0.25, 0.8318], ["N", "2e", 0.1381, 0.25, 0.8803], ["N", "2e", 0.5595, 0.25, 0.7831], ["F", "2e", 0.8346, 0.25, 0.4867]], "relaxed_in": "r²SCAN", "starting_structure": "a calculated one from the Alexandria database"}, "ground_state": {"method": "r²SCAN", "program": "our DFT code", "energy_above_hull_meV_per_atom": 12, "magnetic_order": "none"}, "notes_on_the_results": {"notes": ["The supercell has 80 atoms, and its images lie 10.5 Å apart. In that cell, at one mean-value k-point, away from Γ, VASP relaxed two starting distortions with PBEsol, in which none bound the electron, and then the likeliest of them with r²SCAN. In r²SCAN, at that k-point, the undistorted cell's lowest empty orbital is 85% on Y and 10% on C, counting only what lies within spheres about the atoms, which would miss much of it if it is s-like.", "No self-trapped electron was found. From the likeliest starting structure it spread too far to count as localised in both functionals, even when the forces that it exerts on the atoms were artificially increased. So the trapping energy is given as 0. A large polaron, wider than the cell, isn't ruled out."]}, "run_times": {"this_property": ["Our DFT code, r²SCAN single point (10 atoms, 80 k-points): 6 s on 4 vCPUs (Intel Xeon).", "Our DFT code, r²SCAN DFPT Γ-point phonons, permittivity and Born charges with their ground state (10 atoms, 80 k-points, further k-points of its own for the field's response): 14 s on 16 vCPUs (AMD EPYC).", "pydefect, finite-size charge corrections, 3 runs: 3 to 4 s each on 4 vCPUs (AMD EPYC), summing to 10 s."]}}